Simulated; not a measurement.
{"formula": "Sc2Ga5Al", "space_group": "Pbam", "property": "Bader charges", "method": {"name": "r²SCAN, with Bader's analysis of the density", "program": "our DFT code", "known_error": "In our tests on over 100 crystals, our DFT code's and VASP's mean charges of an element differed by 0.01 e in the median, and by about 0.3 e at most, in perchlorates, where our DFT code's match a calculation with all the electrons."}, "notes": ["Sites are numbered by element in the order of the structure's list, and are given only where an element's atoms differ by 0.05 e or more.", "A Bader charge is not an oxidation state: in a salt it's usually smaller, and in an alloy it also counts how the atoms share the space.", "Our own script averages the atoms' charges, and gives any maximum of the density on a bond between two like atoms of a non-metal or metalloid to those atoms.", "Electrons between the atoms, as in an electride, count as an atom's unless the density has a maximum there."], "structure": {"cell": {"a": 5.742, "b": 11.493, "c": 4.085}, "sites": [["Sc", "4g", 0.2418, 0.1273, 0], ["Ga", "2b", 0, 0, 0.5], ["Ga", "4g", 0.2422, 0.3775, 0], ["Ga", "4h", 0.0046, 0.7472, 0.5], ["Al", "2d", 0, 0.5, 0.5]], "relaxed_in": "r²SCAN", "starting_structure": "a calculated one from the Alexandria database"}, "values": {"mean_charges_e": {"Sc": 1.38, "Ga": -0.61, "Al": 0.32}, "charges_of_unlike_sites_e": {"Ga1": -0.64, "Ga2": -0.65, "Ga3": -0.57}, "mean_basin_volumes_Å3": {"Sc": 11.2, "Ga": 19.4, "Al": 15.2}}, "ground_state": {"method": "r²SCAN", "program": "our DFT code", "energy_above_hull_meV_per_atom": 0, "magnetic_order": "none"}, "run_times": {"this_property": ["Our DFT code, r²SCAN single point with Bader charges (16 atoms, 324 k-points): 17 s on 16 vCPUs (AMD EPYC)."]}}